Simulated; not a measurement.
{"material": "amorphous SiO₂/largely crystalline HfO₂ with an oxide layer of 75% Ti and 25% C", "family": "dipole layers between amorphous silica and largely crystalline hafnia", "design": {"dopant": "Ti", "codopant": "C", "share": 25}, "added_cations_1e14_per_cm2": {"C": 1.81, "Ti": 5.44}, "method": "Learned potentials made this structure. NEP89 quenched the two films, and PET-MAD relaxed them, and then, with every mass set to 25 u, melted the middle of the stack at 5000 K, held it at 3200 K for 4.5 ps, cooled it to 1400 K in 9 ps and then to 100 K, and relaxed it. r²SCAN at 500 eV (PAW, Γ point, dipole correction) then relaxed it for up to 12 steps, towards 0.12 eV/Å. Atoms tagged 0 stayed where the potentials put them, and those tagged 2 moved as one body. The undoped stacks' and crystalline oxides' values were calculated beforehand in the DFT code, with the same PAW files. A threshold shift is the vacuum step of a blank, which is the same stack with a layer of HfO₂, less this stack's. In trials with C alone, no chain of bonds joined the silica to the hafnia in 12 of 16 cells. The shift of such a cell is that of two separate faces with the oxide between them, and not of a bonded gate stack. About half of the carbon was free CO₂.", "check_against_measurements": "This method missed its check: for six elements, differences between mean shifts were 0.32 V off, where 0.25 was allowed and predicting no change gives 0.44. That supports a large change's direction, and not its size. The other quantities are unchecked. No measured shift was compared for C. Measured with Ti alone, in other stacks: about +0.25 V for 1 nm of its oxide (Maeng et al., Applied Physics Letters 96, 082905, 2010).", "limits": "There is no silicon channel, gate metal or fixed charge, and the layer was put at the interface by hand. The potentials have no explicit long-range electrostatics. PET-MAD's energies favour large dipoles more than r²SCAN's do, so it probably exaggerates differences between layers. The slab's free faces can set its gap. The melt's height is fixed by an assumed volume for each oxide, which the added thickness mostly repeats.", "note": "This is one small glass. Its step scatters from glass to glass by 0.6 to 1.2 V, depending on the layer, so only the mean of many is a prediction. A state's shares are as the DFT code divides it among the atoms, and another division would give other shares.", "zero_of_the_shifts": "The blank only adds HfO₂ to HfO₂, which should shift nothing, yet its vacuum step lies 0.26 ± 0.05 V from that of the stack with no layer, for an unknown cause. So the zero of these shifts is unsure by about that much, and those from the blank were mostly more negative than the measured ones. This layer's mean shift is negative from the blank and positive from the stack with no layer, so the calculation doesn't show which way it moves a threshold.", "threshold_shift_of_all_cells_V": {"mean": -0.143, "standard_error": 0.059, "cells": 124, "mean_from_the_stack_with_no_layer": 0.131}, "r2SCAN": {"vacuum_step_hafnia_less_silica_eV": -1.898, "slab_gap_eV": 2.956, "highest_filled_state_shares": {"O": 0.95, "Si": 0.02, "Hf": 0.01, "Ti": 0.02, "C": 0.0}, "lowest_empty_state_shares": {"O": 0.2, "Si": 0.0, "Hf": 0.04, "Ti": 0.76, "C": 0.0}, "threshold_shift_V": 0.107, "largest_force_left_eV_per_angstrom": 0.059, "dopants": {"C": {"effective_coordination_number": 2.48, "oxygen_bond_angstrom": 1.221, "share_of_its_oxygens_on_Si": 0.0, "share_of_its_oxygens_on_Hf": 0.6}, "Ti": {"effective_coordination_number": 4.37, "oxygen_bond_angstrom": 1.854, "share_of_its_oxygens_on_Si": 0.48, "share_of_its_oxygens_on_Hf": 0.43}}, "Si_O_Si_bridges": 40, "oxygens_on_one_Si": 16, "O_O_bonds": 0}, "structure_from_the_learned_potentials": {"cell_angstrom": [10.5, 10.5, 29.0], "elements": "O O Si O Si O Si O O O O Si O Si O O Si O O O O O O Si O O O O Si O O O Si Si Si O O Si O O Si O Si O O Si Si O O Si O Si Si O Si Si O O O O O O O O O O O Si O O Si Si Hf O O Hf O Hf Hf O O O O O O Hf O Hf O O O O O Hf Hf O Hf Hf O O Hf Hf O O Hf Hf Hf O O Hf O Hf O O O O O O Hf Hf O O O Hf O Hf O O O O O O O O O O O O Hf O O O Hf Hf O Ti O C O O Ti O O Ti O O O O O O Ti O C O Ti Ti O O", "tags": "111000110001001010101111110011110111101001001100010100001011100110110101222222112212222211212222122111211211212111222212121211211121111121121121111111111111111111111111", "positions_angstrom": [[7.38, 2.736, 10.128], [4.754, 6.173, 11.835], [1.031, 8.339, 10.918], [10.055, 2.446, 8.85], [4.059, 4.326, 5.9], [10.076, 6.903, 7.692], [4.363, 5.038, 12.957], [1.517, 0.572, 14.937], [9.13, 8.247, 5.813], [6.52, 6.773, 7.655], [8.006, 0.011, 5.745], [4.104, 1.993, 12.018], [5.602, 4.932, 5.834], [1.937, 6.441, 5.592], [1.255, 7.422, 9.618], [5.473, 0.71, 6.482], [4.88, 6.194, 10.223], [7.048, 4.171, 7.887], [7.847, 6.911, 12.295], [9.766, 10.467, 7.598], [9.458, 0.487, 10.143], [5.509, 7.623, 9.721], [3.896, 1.262, 10.549], [3.826, 2.002, 9.114], [5.304, 2.44, 8.639], [1.299, 9.855, 10.426], [3.003, 5.303, 5.054], [2.064, 6.485, 7.217], [0.435, 0.641, 10.888], [5.718, 4.856, 9.86], [1.14, 4.514, 8.979], [7.991, 8.068, 16.638], [3.913, 1.186, 6.326], [8.416, 8.105, 11.374], [6.364, 3.542, 9.17], [5.644, 1.663, 12.355], [2.032, 7.92, 12.115], [9.46, 9.825, 6.108], [3.413, 5.979, 9.552], [7.665, 1.368, 7.94], [1.809, 9.397, 5.849], [8.024, 8.001, 9.776], [6.841, 5.403, 6.831], [6.835, 9.361, 7.858], [7.914, 9.493, 12.052], [0.414, 3.34, 9.884], [6.793, 7.977, 8.714], [0.389, 10.054, 5.324], [3.007, 0.001, 5.617], [8.077, 10.472, 13.324], [3.948, 2.685, 5.608], [2.762, 4.716, 8.787], [1.074, 7.456, 8.052], [0.328, 6.162, 5.287], [9.141, 1.09, 8.614], [9.542, 6.713, 6.165], [1.06, 2.944, 13.59], [3.537, 4.511, 7.38], [8.362, 1.489, 12.852], [10.246, 4.079, 11.182], [10.027, 8.123, 11.442], [3.166, 1.264, 7.772], [1.465, 8.93, 7.412], [3.035, 5.648, 13.67], [3.057, 1.277, 13.008], [2.218, 7.992, 5.087], [1.196, 2.041, 10.545], [10.472, 2.92, 17.011], [8.254, 5.712, 6.052], [3.16, 3.377, 9.58], [6.946, 0.243, 6.988], [1.525, 1.387, 13.51], [9.763, 8.792, 23.509], [2.76, 2.295, 21.94], [8.008, 4.699, 23.936], [8.012, 0.885, 22.42], [9.758, 2.297, 21.937], [4.51, 0.885, 22.424], [7.353, 5.559, 13.636], [1.055, 3.715, 19.765], [2.76, 7.543, 21.924], [1.011, 9.937, 23.941], [9.52, 3.926, 17.939], [8.014, 9.941, 23.941], [9.762, 5.016, 22.121], [6.262, 8.794, 23.513], [6.26, 10.27, 22.131], [1.013, 6.131, 22.404], [6.174, 9.228, 18.104], [4.406, 3.561, 19.473], [4.508, 9.94, 23.946], [0.98, 6.407, 20.281], [9.766, 7.543, 21.921], [2.762, 3.548, 23.522], [6.261, 3.552, 23.517], [8.009, 2.255, 23.893], [2.762, 2.499, 19.852], [9.76, 3.549, 23.519], [9.763, 10.27, 22.125], [6.392, 6.373, 18.272], [6.424, 9.511, 15.954], [8.032, 5.376, 18.492], [4.513, 2.253, 23.897], [2.517, 6.389, 18.173], [6.102, 7.639, 19.758], [1.012, 0.884, 22.419], [9.748, 2.591, 19.836], [10.358, 1.639, 18.102], [1.011, 7.495, 23.879], [9.769, 7.906, 19.871], [1.012, 4.693, 23.937], [0.96, 5.307, 18.428], [7.833, 8.802, 20.017], [7.932, 5.979, 15.809], [6.261, 5.016, 22.116], [8.014, 7.501, 23.875], [6.257, 2.296, 21.936], [2.763, 5.013, 22.123], [2.815, 7.586, 19.732], [8.012, 6.134, 22.402], [2.284, 8.257, 15.095], [4.513, 4.698, 23.937], [8.103, 6.344, 20.265], [2.761, 8.792, 23.511], [1.178, 8.919, 19.99], [7.826, 10.358, 18.723], [1.007, 2.25, 23.894], [4.479, 6.454, 20.336], [0.668, 9.906, 16.843], [0.484, 0.604, 12.514], [6.263, 7.546, 21.923], [4.447, 1.122, 20.321], [4.423, 10.07, 16.304], [6.576, 7.576, 15.059], [2.676, 9.224, 18.01], [7.801, 3.71, 19.712], [4.515, 7.5, 23.875], [5.474, 5.061, 14.125], [6.065, 2.599, 19.866], [2.761, 10.268, 22.128], [9.789, 6.536, 18.306], [4.434, 8.918, 19.854], [4.512, 6.132, 22.402], [4.415, 10.405, 18.506], [4.989, 2.708, 15.882], [9.87, 0.342, 15.846], [0.434, 6.039, 13.538], [7.53, 7.18, 15.876], [9.311, 10.045, 14.352], [8.121, 0.122, 16.692], [1.086, 10.319, 18.749], [2.685, 1.162, 18.369], [8.942, 4.329, 13.864], [7.175, 2.516, 11.921], [6.953, 4.192, 12.285], [6.151, 1.241, 18.415], [1.286, 3.836, 16.97], [0.925, 1.148, 20.299], [6.65, 3.809, 17.058], [6.748, 10.356, 14.254], [2.454, 9.709, 16.032], [3.968, 3.618, 12.249], [5.808, 3.274, 16.451], [9.885, 2.191, 15.704], [1.915, 7.01, 13.671], [10.473, 4.307, 13.028], [9.754, 9.708, 18.837], [8.157, 1.207, 20.223]]}, "structure_after_r2SCAN": {"cell_angstrom": [10.5, 10.5, 29.0], "elements": "O O Si O Si O Si O O O O Si O Si O O Si O O O O O O Si O O O O Si O O O Si Si Si O O Si O O Si O Si O O Si Si O O Si O Si Si O Si Si O O O O O O O O O O O Si O O Si Si Hf O O Hf O Hf Hf O O O O O O Hf O Hf O O O O O Hf Hf O Hf Hf O O Hf Hf O O Hf Hf Hf O O Hf O Hf O O O O O O Hf Hf O O O Hf O Hf O O O O O O O O O O O O Hf O O O Hf Hf O Ti O C O O Ti O O Ti O O O O O O Ti O C O Ti Ti O O", "tags": "111000110001001010101111110011110111101001001100010100001011100110110101222222112212222211212222122111211211212111222212121211211121111121121121111111111111111111111111", "positions_angstrom": [[7.368, 2.681, 10.114], [4.78, 6.099, 11.87], [0.989, 8.332, 10.92], [10.055, 2.446, 8.85], [4.059, 4.326, 5.9], [10.076, 6.903, 7.692], [4.291, 4.956, 12.952], [1.524, 0.531, 14.915], [9.13, 8.247, 5.813], [6.52, 6.773, 7.655], [8.006, 0.011, 5.745], [3.987, 1.962, 11.972], [5.602, 4.932, 5.834], [1.937, 6.441, 5.592], [1.235, 7.422, 9.622], [5.473, 0.71, 6.482], [4.897, 6.161, 10.246], [7.048, 4.171, 7.887], [7.873, 6.771, 12.28], [9.766, 10.467, 7.598], [9.402, 0.495, 10.155], [5.528, 7.59, 9.748], [3.836, 1.214, 10.512], [3.822, 1.986, 9.099], [5.3, 2.428, 8.642], [1.246, 9.86, 10.469], [3.003, 5.303, 5.054], [2.064, 6.485, 7.217], [0.365, 0.634, 10.923], [5.736, 4.823, 9.888], [1.14, 4.512, 9.032], [7.428, 7.976, 16.664], [3.913, 1.186, 6.326], [8.38, 7.998, 11.362], [6.371, 3.523, 9.164], [5.526, 1.649, 12.334], [2.021, 7.892, 12.086], [9.46, 9.825, 6.108], [3.425, 5.953, 9.58], [7.665, 1.368, 7.94], [1.809, 9.397, 5.849], [8.04, 7.932, 9.755], [6.841, 5.403, 6.831], [6.835, 9.361, 7.858], [7.724, 9.337, 12.012], [0.391, 3.328, 9.911], [6.793, 7.977, 8.714], [0.389, 10.054, 5.324], [3.007, 0.001, 5.617], [7.747, 10.267, 13.321], [3.948, 2.685, 5.608], [2.762, 4.703, 8.794], [1.074, 7.456, 8.052], [0.328, 6.162, 5.287], [9.141, 1.09, 8.614], [9.542, 6.713, 6.165], [0.957, 2.91, 13.667], [3.537, 4.511, 7.38], [8.138, 1.28, 12.929], [10.167, 4.025, 11.206], [9.988, 8.126, 11.468], [3.166, 1.264, 7.772], [1.465, 8.93, 7.412], [3.017, 5.628, 13.705], [2.927, 1.25, 12.941], [2.218, 7.992, 5.087], [1.152, 2.027, 10.595], [9.918, 2.737, 16.95], [8.254, 5.712, 6.052], [3.154, 3.354, 9.568], [6.946, 0.243, 6.988], [1.421, 1.359, 13.52], [9.099, 8.632, 23.422], [2.095, 2.135, 21.853], [7.344, 4.539, 23.848], [7.347, 0.725, 22.333], [9.093, 2.137, 21.85], [3.846, 0.725, 22.336], [7.268, 5.439, 13.613], [0.369, 3.55, 19.737], [2.095, 7.383, 21.836], [0.347, 9.777, 23.854], [8.92, 3.783, 17.772], [7.35, 9.781, 23.854], [9.097, 4.855, 22.034], [5.597, 8.634, 23.426], [5.595, 10.11, 22.044], [0.348, 5.97, 22.316], [5.566, 9.049, 18.068], [3.741, 3.4, 19.394], [3.843, 9.78, 23.859], [0.338, 6.238, 20.201], [9.102, 7.383, 21.834], [2.097, 3.388, 23.434], [5.596, 3.391, 23.43], [7.344, 2.095, 23.805], [2.096, 2.34, 19.758], [9.095, 3.389, 23.432], [9.098, 10.109, 22.038], [5.76, 6.218, 18.142], [5.872, 9.355, 15.86], [7.402, 5.224, 18.325], [3.848, 2.093, 23.81], [1.854, 6.252, 18.085], [5.483, 7.45, 19.665], [0.347, 0.724, 22.332], [9.073, 2.459, 19.763], [9.671, 1.469, 18.046], [0.346, 7.334, 23.792], [9.12, 7.737, 19.778], [0.347, 4.533, 23.85], [0.322, 5.15, 18.368], [7.214, 8.651, 19.997], [7.511, 5.861, 15.9], [5.597, 4.856, 22.028], [7.349, 7.341, 23.787], [5.592, 2.136, 21.849], [2.098, 4.853, 22.036], [2.18, 7.446, 19.64], [7.347, 5.974, 22.314], [1.92, 8.156, 15.058], [3.848, 4.537, 23.85], [7.431, 6.172, 20.149], [2.096, 8.632, 23.424], [0.507, 8.752, 19.915], [7.192, 10.181, 18.696], [0.342, 2.09, 23.807], [3.833, 6.291, 20.237], [0.171, 9.879, 16.731], [0.341, 0.593, 12.553], [5.599, 7.386, 21.835], [3.792, 0.979, 20.245], [3.925, 9.941, 16.29], [6.202, 7.409, 14.958], [2.089, 9.06, 18.004], [7.169, 3.538, 19.563], [3.85, 7.34, 23.787], [5.415, 4.82, 14.098], [5.409, 2.458, 19.782], [2.096, 10.108, 22.04], [9.161, 6.373, 18.235], [3.828, 8.758, 19.831], [3.847, 5.972, 22.315], [3.817, 10.234, 18.486], [4.153, 2.797, 15.839], [9.19, 0.168, 15.955], [0.371, 5.983, 13.436], [7.066, 7.058, 15.878], [8.899, 9.805, 14.429], [7.424, 0.037, 16.65], [0.466, 10.162, 18.677], [2.05, 0.982, 18.302], [8.892, 4.331, 14.001], [7.112, 2.381, 11.893], [7.005, 4.071, 12.272], [5.52, 1.079, 18.372], [0.773, 3.585, 17.032], [0.277, 0.968, 20.212], [6.005, 3.677, 16.926], [6.348, 10.124, 14.154], [2.002, 9.629, 15.989], [3.836, 3.586, 12.192], [5.067, 3.268, 16.352], [9.452, 1.96, 15.619], [1.837, 6.951, 13.611], [10.377, 4.251, 13.049], [9.112, 9.494, 18.648], [7.513, 1.045, 20.163]]}, "run_times": ["melt and quench of 2 cells with the learned potential PET-MAD, 64 runs (168 atoms): 2,254 to 6,858 s each on 4 vCPUs (AMD EPYC, Intel Xeon).", "r²SCAN relaxation, 124 runs (168 atoms): 97 to 1,110 s each on 16 vCPUs (AMD EPYC, Intel Xeon).", "HSE06 single point, 4 runs (168 atoms): 434 to 783 s each on 16 vCPUs (AMD EPYC, Intel Xeon)."]}